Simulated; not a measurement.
{"formula": "K2SeBr6", "space_group": "P4/mnc", "property": "electric field gradients and quadrupole couplings", "method": {"name": "r²SCAN+rVV10", "program": "dft", "known_error": "In our tests on 74 crystals, 83 quadrupole couplings of various elements lay typically 10% from the measured ones, and within 25% four times in five, though small ones can be far off."}, "notes": ["The gradients are for atoms at rest. Vzz is the tensor's principal value of largest size. A coupling is the size of eQVzz/h, for the isotope's tabulated quadrupole moment Q (Stone, IAEA, INDC(NDS)-0833, 2021). A site's number counts its element's sites in the structure's order.", "The remaining notes are on the crystal's structure and ground state.", "The gap of a halide in r²SCAN+rVV10 is typically 25 to 35% too narrow, by our tests."], "values": {"sites": {"K": {"Vzz_1e21_V_per_m2": 1.03, "asymmetry": 0.27, "isotope": "39K", "quadrupole_coupling_size_MHz": 1.51, "highest_NQR_line_MHz": 0.762}, "Se": {"Vzz_1e21_V_per_m2": 1.5, "asymmetry": 0.0}, "Br1": {"Vzz_1e21_V_per_m2": 45.4, "asymmetry": 0.0, "Vzz_axis": "along c (towards a neighbouring Se)", "isotope": "79Br", "quadrupole_coupling_size_MHz": 339, "highest_NQR_line_MHz": 170}, "Br2": {"Vzz_1e21_V_per_m2": 46.7, "asymmetry": 0.05, "Vzz_axis": "at right angles to c (towards a neighbouring Se)", "isotope": "79Br", "quadrupole_coupling_size_MHz": 348, "highest_NQR_line_MHz": 174}}}, "structure": {"cell": {"a": 7.163, "c": 10.763}, "sites": [["K", "4d", 0, 0.5, 0.25], ["Se", "2a", 0, 0, 0], ["Br", "4e", 0, 0, 0.2403], ["Br", "8h", 0.2053, 0.2957, 0]], "relaxed_in": "r²SCAN+rVV10", "starting_structure": "a calculated one from the Materials Cloud three-dimensional crystals database, as copied in the data set Massive Atomic Diversity"}, "ground_state": {"method": "r²SCAN+rVV10", "program": "dft", "energy_above_hull_meV_per_atom": 0, "magnetic_order": "none"}, "notes_on_the_results": {"notes": ["By Löwdin's projections, Br1's p orbital along the axis of Vzz holds 1.49 electrons, and the two across it 1.95 each on average; Br2's p orbital along the axis of Vzz holds 1.49 electrons, and the two across it 1.95 each on average. These counts move charge from anions to cations, so they compare only between sites with like neighbours, and to about 0.03 electron. In our tests such counts followed large changes of a gradient, but not always those of about 10%."]}, "run_times": {"this_property": ["r²SCAN+rVV10 single point with electric field gradients (18 atoms, 72 k-points): 25 s on 4 vCPUs (AMD EPYC).", "r²SCAN+rVV10 single point (18 atoms, 72 k-points): 30 s on 4 vCPUs (AMD EPYC).", "Together these used 3.7 vCPU-minutes."]}}